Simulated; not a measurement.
{"formula": "VNiP", "space_group": "Pnma", "property": "shifts of the vibrations at Γ with pressure", "method": {"name": "harmonic modes at Γ, from force constants by displacements in r²SCAN, in cells with 2% less and more volume, with the shape and atoms relaxed, in the same magnetic order", "program": "The DFT code, with our own scripts for the modes and their slopes", "known_error": "In our only test on a metal, Sb, the slope was nearly twice the measured one, while in 14 insulators without moments, half of 62 measured slopes, all under 10 cm⁻¹ per GPa, were met within 0.4."}, "notes": ["A Grüneisen parameter is −d ln ν/d ln V, and a slope is that times the frequency over the bulk modulus, both at zero pressure and 0 K.", "In our tests, two codes' Grüneisen parameters differed by up to 0.15 for lines above 170 cm⁻¹, and mostly by up to 0.4 for those from 90 to 150, and none under 90 was compared. For a line near 90 cm⁻¹ that pressure softens fast, they were −5.9 and −4.4.", "In our tests on 20 non-magnetic metals in r²SCAN, 1.5 times the k-points along each axis changed the highest line's Grüneisen parameter by 3% or less in 18, and by 10 and 14% in the other two.", "The magnetic order lowers the symmetry, and so splits some lines. Their means are given.", "The k-points can move a metal's low modes far: in our tests a denser mesh raised one by half in one metal, and made a large imaginary one real in another."], "caution": "Some of these results are doubtful; see the notes after them.", "structure": {"cell": {"a": 5.85, "b": 3.515, "c": 6.807}, "sites": [["V", "4c", 0.0273, 0.25, 0.1686], ["Ni", "4c", 0.1437, 0.25, 0.5649], ["P", "4c", 0.2654, 0.25, 0.8748]], "relaxed_in": "r²SCAN", "starting_structure": "a calculated one from the Materials Project"}, "values": {"highest_mode_slope_cm-1_per_GPa": 3.4, "highest_mode_gruneisen_parameter": 1.48, "least_gruneisen_parameter_of_modes_from_50_cm-1": 0.7, "modes": [{"frequency_cm-1": 152, "symmetry": "B1u", "allowed_in": "infrared", "gruneisen_parameter": 1.4, "slope_cm-1_per_GPa": 1.2, "kinetic_energy_and_motion": "Ni 56%, V 37%"}, {"frequency_cm-1": 153, "symmetry": "Au", "allowed_in": "neither Raman nor infrared", "gruneisen_parameter": 1.5, "slope_cm-1_per_GPa": 1.3, "kinetic_energy_and_motion": "Ni 83%"}, {"frequency_cm-1": 169, "symmetry": "Ag", "allowed_in": "Raman", "gruneisen_parameter": 1.0, "slope_cm-1_per_GPa": 0.9, "kinetic_energy_and_motion": "Ni 55%, V 25%, P 20%"}, {"frequency_cm-1": 177, "symmetry": "B1g", "allowed_in": "Raman", "gruneisen_parameter": 2.26, "slope_cm-1_per_GPa": 2.2, "kinetic_energy_and_motion": "V 64%, Ni 35%"}, {"frequency_cm-1": 181, "symmetry": "B2g", "allowed_in": "Raman", "gruneisen_parameter": 2.3, "slope_cm-1_per_GPa": 2.3, "kinetic_energy_and_motion": "Ni 52%, V 47%"}, {"frequency_cm-1": 193, "symmetry": "B3u", "allowed_in": "infrared", "gruneisen_parameter": 1.93, "slope_cm-1_per_GPa": 2.1, "kinetic_energy_and_motion": "Ni 66%, V 32%"}, {"frequency_cm-1": 194, "symmetry": "Ag", "allowed_in": "Raman", "gruneisen_parameter": 1.76, "slope_cm-1_per_GPa": 1.9, "kinetic_energy_and_motion": "Ni 85%"}, {"frequency_cm-1": 204, "symmetry": "B3g", "allowed_in": "Raman", "gruneisen_parameter": 1.85, "slope_cm-1_per_GPa": 2.1, "kinetic_energy_and_motion": "Ni 82%, P 18%"}, {"frequency_cm-1": 210, "symmetry": "Ag", "allowed_in": "Raman", "gruneisen_parameter": 0.7, "slope_cm-1_per_GPa": 0.8, "kinetic_energy_and_motion": "V 78%, P 19%"}, {"frequency_cm-1": 215, "symmetry": "B1g", "allowed_in": "Raman", "gruneisen_parameter": 1.1, "slope_cm-1_per_GPa": 1.3, "kinetic_energy_and_motion": "Ni 48%, P 29%, V 23%"}, {"frequency_cm-1": 216, "symmetry": "B2g", "allowed_in": "Raman", "gruneisen_parameter": 1.52, "slope_cm-1_per_GPa": 1.8, "kinetic_energy_and_motion": "Ni 80%"}, {"frequency_cm-1": 222, "symmetry": "B3u", "allowed_in": "infrared", "gruneisen_parameter": 1.99, "slope_cm-1_per_GPa": 2.5, "kinetic_energy_and_motion": "V 64%, Ni 32%"}, {"frequency_cm-1": 225, "symmetry": "Au", "allowed_in": "neither Raman nor infrared", "gruneisen_parameter": 2.27, "slope_cm-1_per_GPa": 2.8, "kinetic_energy_and_motion": "V 93%"}, {"frequency_cm-1": 240, "symmetry": "B2u", "allowed_in": "infrared", "gruneisen_parameter": 2.12, "slope_cm-1_per_GPa": 2.8, "kinetic_energy_and_motion": "V 51%, Ni 49%"}, {"frequency_cm-1": 244, "symmetry": "B2g", "allowed_in": "Raman", "gruneisen_parameter": 1.14, "slope_cm-1_per_GPa": 1.5, "kinetic_energy_and_motion": "V 78%, Ni 17%"}, {"frequency_cm-1": 246, "symmetry": "B1u", "allowed_in": "infrared", "gruneisen_parameter": 1.69, "slope_cm-1_per_GPa": 2.3, "kinetic_energy_and_motion": "V 52%, Ni 37%"}, {"frequency_cm-1": 247, "symmetry": "B1u", "allowed_in": "infrared", "gruneisen_parameter": 2.37, "slope_cm-1_per_GPa": 3.2, "kinetic_energy_and_motion": "V 59%, Ni 40%"}, {"frequency_cm-1": 251, "symmetry": "B3g", "allowed_in": "Raman", "gruneisen_parameter": 1.79, "slope_cm-1_per_GPa": 2.5, "kinetic_energy_and_motion": "V 98%"}, {"frequency_cm-1": 257, "symmetry": "B2g", "allowed_in": "Raman", "gruneisen_parameter": 1.84, "slope_cm-1_per_GPa": 2.6, "kinetic_energy_and_motion": "V 51%, Ni 42%"}, {"frequency_cm-1": 262, "symmetry": "Ag", "allowed_in": "Raman", "gruneisen_parameter": 2.05, "slope_cm-1_per_GPa": 3.0, "kinetic_energy_and_motion": "V 70%, Ni 30%"}, {"frequency_cm-1": 266, "symmetry": "B3u", "allowed_in": "infrared", "gruneisen_parameter": 1.8, "slope_cm-1_per_GPa": 2.7, "kinetic_energy_and_motion": "Ni 48%, V 45%"}, {"frequency_cm-1": 357, "symmetry": "B3u", "allowed_in": "infrared", "gruneisen_parameter": 1.14, "slope_cm-1_per_GPa": 2.3, "kinetic_energy_and_motion": "P 78%, V 22%"}, {"frequency_cm-1": 362, "symmetry": "Ag", "allowed_in": "Raman", "gruneisen_parameter": 1.7, "slope_cm-1_per_GPa": 3.4, "kinetic_energy_and_motion": "P 68%, V 21%"}, {"frequency_cm-1": 368, "symmetry": "B3g", "allowed_in": "Raman", "gruneisen_parameter": 1.78, "slope_cm-1_per_GPa": 3.6, "kinetic_energy_and_motion": "P 81%, Ni 18%; stretches Ni–P"}, {"frequency_cm-1": 370, "symmetry": "Au", "allowed_in": "neither Raman nor infrared", "gruneisen_parameter": 1.82, "slope_cm-1_per_GPa": 3.7, "kinetic_energy_and_motion": "P 84%; stretches Ni–P"}, {"frequency_cm-1": 373, "symmetry": "B1u", "allowed_in": "infrared", "gruneisen_parameter": 1.65, "slope_cm-1_per_GPa": 3.4, "kinetic_energy_and_motion": "P 78%; stretches Ni–P"}, {"frequency_cm-1": 375, "symmetry": "B2g", "allowed_in": "Raman", "gruneisen_parameter": 1.43, "slope_cm-1_per_GPa": 3.0, "kinetic_energy_and_motion": "P 86%"}, {"frequency_cm-1": 379, "symmetry": "B2u", "allowed_in": "infrared", "gruneisen_parameter": 1.8, "slope_cm-1_per_GPa": 3.8, "kinetic_energy_and_motion": "P 78%; stretches Ni–P"}, {"frequency_cm-1": 385, "symmetry": "B1g", "allowed_in": "Raman", "gruneisen_parameter": 1.9, "slope_cm-1_per_GPa": 4.0, "kinetic_energy_and_motion": "P 71%, Ni 17%; stretches Ni–P"}, {"frequency_cm-1": 388, "symmetry": "B3u", "allowed_in": "infrared", "gruneisen_parameter": 1.74, "slope_cm-1_per_GPa": 3.7, "kinetic_energy_and_motion": "P 88%; stretches Ni–P"}, {"frequency_cm-1": 396, "symmetry": "B1u", "allowed_in": "infrared", "gruneisen_parameter": 1.72, "slope_cm-1_per_GPa": 3.8, "kinetic_energy_and_motion": "P 82%; stretches Ni–P"}, {"frequency_cm-1": 402, "symmetry": "Ag", "allowed_in": "Raman", "gruneisen_parameter": 1.8, "slope_cm-1_per_GPa": 4.0, "kinetic_energy_and_motion": "P 80%, Ni 16%; stretches Ni–P"}, {"frequency_cm-1": 421, "symmetry": "B2g", "allowed_in": "Raman", "gruneisen_parameter": 1.48, "slope_cm-1_per_GPa": 3.4, "kinetic_energy_and_motion": "P 96%; stretches Ni–P"}], "bulk_modulus_GPa": 181, "percent_change_of_axes_for_1_percent_of_volume": {"a": 0.35, "b": 0.39, "c": 0.27}}, "ground_state": {"method": "r²SCAN", "program": "dft", "energy_above_hull_meV_per_atom": 0, "magnetic_order": "antiferromagnetic"}, "notes_on_the_results": {"notes": ["If it's really a metal, free electrons largely hide the infrared lines.", "A separate calculation of its harmonic spectrum, by frozen waves, found no imaginary mode at its own wavevectors.", "The remaining notes are on the crystal's structure and ground state.", "Only some starts reach its moments, and DFT often gives such a metal moments that the real one lacks, so this one's may not be real."]}, "run_times": {"this_property": ["r²SCAN relaxation in a fixed cell, 7 runs (24 atoms, 336 k-points, spin-polarised): from 62 s (2 steps) to 1.8 min (3 steps) on 16 vCPUs (AMD EPYC), summing to 8.8 min.", "r²SCAN finite-difference Γ-point phonons with their ground state, 3 runs (24 atoms, 336 k-points, spin-polarised): 66 min to 2.9 h each on 16 vCPUs, summing to 5.2 h.", "Together these used 86 vCPU-hours."]}}